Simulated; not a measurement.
{"formula": "BaSrPtZn", "space_group": "R3m", "property": "relaxed structure and formation energy", "method": {"name": "r²SCAN+rVV10", "program": "our DFT code", "known_error": "On layered crystals in our tests, it missed measured formation enthalpies by 0.08 eV per atom and volumes by 1.9% on average. Its competing phases and elements may have used one too. Put on one zero, their energies agreed within 0.13 meV per atom in nine of ten, but about one magnetic run in fifty ended in another state."}, "notes": ["A learned potential took the relaxation's first steps, and DFT finished it. No distortion of lower symmetry was looked for, except any that an order of spins or orbitals brings, so the crystal may be unstable against one.", "The values with spin–orbit coupling rest on a further run, with no atom moved. All the others leave it out. In our tests on six compounds, our DFT code and VASP differed by 0.01 eV per atom on average in the coupling's effect on the formation energy.", "The hull is built from a list of measured and predicted phases of these elements, in the same method. Most of those were relaxed by a learned potential and then loosely by DFT, which in a few left the potential's cell as it was.", "In our tests the cohesive energies of 22 transition metals missed by 0.4 eV per atom on average, and a compound carries its elements' errors in proportion.", "The states at the Fermi level are averaged over about 0.1 eV.", "Our list of phases has no other structure of this formula, so none was compared."], "values": {"formation_energy_eV_per_atom": -0.593, "energy_above_hull_meV_per_atom": 0, "cohesive_energy_eV_per_atom": 3.59, "band_gap_eV": 0.0, "states_at_fermi_level_per_eV_per_atom": 0.51, "unenhanced_sommerfeld_coefficient_mJ_per_K2_per_mol_of_atoms": 1.2, "density_g_per_cm3": 5.83, "volume_Å3_per_atom": 34.56, "magnetic_order": "none", "formation_energy_with_spin_orbit_eV_per_atom": -0.571, "band_gap_with_spin_orbit_eV": 0.0, "states_at_fermi_level_with_spin_orbit_per_eV_per_atom": 0.51, "dimensions_of_bonding": 2, "is_polar": true, "nearest_neighbours_Å": {"Pt–Zn": 2.57, "Sr–Zn": 3.22, "Ba–Pt": 3.34}, "neighbours": {"Ba": "3 Pt at 3.34 Å and 3 Zn at 3.35 Å", "Sr": "3 Zn at 3.22 Å and 3 Pt at 3.22 Å", "Pt": "3 Zn at 2.57 Å, 3 Sr at 3.22 Å and 3 Ba at 3.34 Å", "Zn": "3 Pt at 2.57 Å, 3 Sr at 3.22 Å and 3 Ba at 3.35 Å"}, "lowest_mixture_of_other_formulas": [{"formula": "Ba2PtZn", "space_group": "R3m", "share_of_atoms": 0.5, "formation_energy_eV_per_atom": -0.579, "structure_is_from": "Alexandria"}, {"formula": "Sr2PtZn", "space_group": "P2_1/m", "share_of_atoms": 0.5, "formation_energy_eV_per_atom": -0.605, "structure_is_by_analogy": true}], "energy_above_that_mixture_meV_per_atom": -1}, "structure": {"cell": {"a": 4.448, "c": 24.204}, "sites": [["Ba", "3a", 0, 0, 0], ["Sr", "3a", 0, 0, 0.1686], ["Pt", "3a", 0, 0, 0.7548], ["Zn", "3a", 0, 0, 0.4219]], "relaxed_in": "r²SCAN+rVV10", "before_relaxation": {"source": "a calculated one from the Alexandria database", "space_group": "R3m", "cell": {"a": 4.523, "c": 24.123}, "sites": [["Ba", "3a", 0, 0, 0], ["Sr", "3a", 0, 0, 0.1691], ["Pt", "3a", 0, 0, 0.7562], ["Zn", "3a", 0, 0, 0.4223]]}}, "notes_on_the_results": {"notes": ["The strongest bonds, judged by their lengths, form layers, and the shortest contact between those is Ba–Sr at 4.74 Å.", "The formation energy is relative to bcc Ba, fcc Sr (ferromagnetic in r²SCAN+rVV10, unlike the real metal; the moments lower it by about 8 meV per atom), fcc Pt and hcp Zn.", "The relaxed crystal is itself among the listed phases, one from Alexandria.", "No lower state came from starting with parallel spins."]}, "run_times": {"relaxation_and_ground_state": ["The learned potential PET-MAD, first guess at the structure, which DFT may not use (4 atoms): 17 s on 4 vCPUs (Intel Xeon).", "Our DFT code, r²SCAN+rVV10 single point, 4 runs (4 atoms): from 5 s (256 k-points, light settings) to 96 s (256 k-points, spin-polarised, light settings) on 4 vCPUs, summing to 2.2 min.", "Our DFT code, r²SCAN+rVV10 relaxation, 2 runs (4 atoms): 11 s (338 k-points, 5 steps) and 37 s (1,728 k-points, 3 steps) on 4 vCPUs.", "Our DFT code, r²SCAN+rVV10 single point with band energies (4 atoms, 392 k-points, bands at 180 k-points): 17 s on 4 vCPUs (AMD EPYC 9R45).", "Our DFT code, r²SCAN+rVV10 single point with density of states (4 atoms, 1,323 k-points): 22 s on 4 vCPUs (Intel Xeon 6975P-C).", "Our DFT code, r²SCAN+rVV10+SOC single point with density of states (4 atoms, 1,323 k-points): 2.7 min on 4 vCPUs (AMD EPYC 7R43).", "Together these used 27 vCPU-minutes."]}}